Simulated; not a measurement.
{"formula": "SrIn", "space_group": "Fdd2", "property": "Seebeck coefficient against doping and temperature", "of": {"carriers": "electrons"}, "method": {"name": "Boltzmann equation at a constant relaxation time, on HSE06's bands with spin–orbit coupling, as our own script fitted them to its levels and r²SCAN's", "program": "The DFT code and BoltzTraP2 26.3.1", "known_error": "In our tests on five undoped semimetals at 300 K, it had the wrong sign in two, and missed the measured coefficients by 8 to 79 μV/K, while it gave another, Fe₂VAl, a false gap of about 1 eV. Our only test on a doped crystal whose bands overlap by over 0.1 eV in r²SCAN was Cu₃SbSe₄, which is really a semiconductor, and there it missed measured coefficients by up to 370 μV/K."}, "notes": ["BoltzTraP2 interpolated the bands from 614 k-points that symmetry leaves distinct, and misses further points near the edges by about 3 meV.", "Each mass is that of one parabolic band with as many electrons and the same conductivity or Seebeck coefficient. Those are of the electrons alone, and count the undoped crystal's own among them.", "The values without an axis are for grains of all orientations side by side.", "While one sign of carrier conducts, the coefficient depends on how the relaxation time changes with energy, and not on its length. The second set of values has scattering in proportion to the density of states, which in doped crystals missed measurements by more, nearly always falling short, and sometimes had the wrong sign. Among undoped semimetals it had the measured sign in CoSi, NbP, NbAs and TaAs, but on r²SCAN's bands not in Fe₂VAl.", "Doping only moves the Fermi level in the static crystal's bands, which is crude at 10²¹ per cm³. Phonon drag and polarons are left out, and whether the crystal can be so doped or so heated isn't calculated."], "caution": "Some of these results are doubtful; see the notes after them.", "structure": {"cell": {"a": 10.094, "b": 25.946, "c": 8.406}, "sites": [["Sr", "16b", 0.1016, 0.07, 0], ["Sr", "16b", 0.1043, 0.3267, 0.7646], ["In", "16b", 0.1196, 0.2129, 0.962], ["In", "16b", 0.1245, 0.4647, 0.8012]], "relaxed_in": "r²SCAN", "starting_structure": "a calculated one from the Materials Project"}, "values": {"net_doping_per_cm3": [1e+18, 1e+19, 1e+20, 1e+21], "seebeck_coefficient_microvolt_per_K": {"300 K": [-41, -42, -51, -41], "600 K": [-65, -67, -79, -70], "900 K": [-71, -72, -82, -84]}, "seebeck_coefficient_with_scattering_by_density_of_states_microvolt_per_K": {"300 K": [-31, -32, -44, -18], "600 K": [-57, -57, -63, -34], "900 K": [-64, -65, -67, -44]}, "seebeck_coefficient_by_axis_microvolt_per_K": {"a": {"300 K": [-48, -48, -54, -31], "600 K": [-63, -64, -74, -57], "900 K": [-66, -67, -74, -72]}, "b": {"300 K": [-69, -70, -76, -38], "600 K": [-115, -115, -117, -65], "900 K": [-127, -127, -127, -81]}, "c": {"300 K": [29, 28, 18, -76], "600 K": [20, 18, -11, -113], "900 K": [5, 3, -20, -116]}}, "conductivity_over_relaxation_time_1e18_per_ohm_m_s": {"300 K": [17, 17, 19, 73], "600 K": [23, 23, 25, 69], "900 K": [31, 31, 33, 66]}, "conductivity_over_relaxation_time_by_axis_1e18_per_ohm_m_s": {"a": {"300 K": [24, 24, 28, 91], "600 K": [31, 31, 34, 85], "900 K": [40, 41, 43, 80]}, "b": {"300 K": [17, 17, 21, 93], "600 K": [24, 24, 28, 86], "900 K": [32, 32, 35, 79]}, "c": {"300 K": [9.4, 9.4, 8.7, 34], "600 K": [13, 13, 13, 36], "900 K": [20, 20, 20, 39]}}, "undoped_seebeck_coefficient_microvolt_per_K": {"300 K": -40, "600 K": -65, "900 K": -71}, "undoped_seebeck_coefficient_with_scattering_by_density_of_states_microvolt_per_K": {"300 K": -31, "600 K": -57, "900 K": -64}, "undoped_seebeck_coefficient_by_axis_microvolt_per_K": {"a": {"300 K": -48, "600 K": -63, "900 K": -66}, "b": {"300 K": -69, "600 K": -115, "900 K": -127}, "c": {"300 K": 29, "600 K": 20, "900 K": 5}}, "undoped_conductivity_over_relaxation_time_1e18_per_ohm_m_s": {"300 K": 17, "600 K": 23, "900 K": 31}, "undoped_conductivity_over_relaxation_time_by_axis_1e18_per_ohm_m_s": {"a": {"300 K": 24, "600 K": 31, "900 K": 40}, "b": {"300 K": 17, "600 K": 24, "900 K": 32}, "c": {"300 K": 9.4, "600 K": 13, "900 K": 20}}, "undoped_carriers_of_each_sign_per_cm3": {"300 K": 1.4e+20, "600 K": 2e+20, "900 K": 3.1e+20}, "fermi_level_above_the_conduction_band_bottom_eV": {"300 K": [0.05, 0.05, 0.07, 0.24], "600 K": [0.05, 0.05, 0.07, 0.23], "900 K": [0.05, 0.05, 0.07, 0.22]}, "conductivity_mass_in_electron_masses": {"300 K": [0.41, 0.41, 0.41, 0.39], "600 K": [0.4, 0.4, 0.4, 0.42], "900 K": [0.42, 0.42, 0.42, 0.46]}, "seebeck_mass_in_electron_masses": {"300 K": [1.4, 1.4, 1.4, 1.4], "600 K": [1.4, 1.4, 1.4, 1.3], "900 K": [1.4, 1.4, 1.3, 1.2]}, "highest_power_factor_over_relaxation_time_1e10_W_per_m_K2_s": {"300 K": 16, "600 K": 38, "900 K": 48}, "doping_at_that_power_factor_per_cm3": {"300 K": 6e+20, "600 K": 7e+20, "900 K": 8e+20}, "seebeck_coefficient_at_that_power_factor_microvolt_per_K": {"300 K": -58, "600 K": -85, "900 K": -90}, "overlap_of_these_bands_eV": 0.16}, "ground_state": {"method": "r²SCAN", "program": "dft", "energy_above_hull_meV_per_atom": 0, "magnetic_order": "none"}, "notes_on_the_results": {"notes": ["The bands are r²SCAN's, corrected by a fit to HSE06's own levels at 46 k-points. Near the edges the fit misses a point that is left out of it by about 7 meV, on average.", "The bands have an overlap of 0.16 eV, against an overlap of 0.15 eV in r²SCAN with spin–orbit coupling. A narrow gap or an overlap can change much with the method, and these results with it.", "Within 0.3 eV of their bottom, the conduction bands have minima at a point near k = (0.77, 0.33, 0) (4 valleys, with one spin), at a point near k = (0.77, 0.33, 0) (2 valleys, with one spin, 0.01 eV higher), at a point near k = (1, 0, 0.2) (2 valleys, 0.08 eV higher) and at Γ (one valley, 0.17 eV higher). Here k is in the reciprocal axes of the conventional cell. Valleys with a barrier of under 15 meV between them count as one. Where the coupling parts the spins, a valley that is named for a point may lie beside it.", "If the real crystal has a gap, even HSE06 may leave it too narrow or closed, since the structure was relaxed without one, which can move the bonds that set it.", "The undoped crystal's own electrons and holes change the coefficient by 10 μV/K or more up to 10²⁰ per cm³ at 300 K, up to 10²⁰ at 600 K and up to 10²¹ at 900 K, and the second set's often at heavier doping and lower temperature too. Those values hang on the overlap, and on giving electrons and holes the same relaxation time.", "The undoped values hang on the overlap, and the coefficient above all on the assumption that electrons and holes have the same relaxation time.", "The highest power factor is sought among the dopings of 10¹⁷ to 10²¹ per cm³ that give the coefficient the carriers' own sign, and leave the Fermi level within 0.5 eV of the overlap. At 300, 600 and 900 K its coefficient is under 100 μV/K in size, so the carriers' own conduction of heat would leave a poor thermoelectric.", "The remaining notes are on the crystal's structure and ground state.", "The ground state's bands, in r²SCAN, touch or overlap only slightly, and that functional can close a real gap."]}, "run_times": {"this_property": ["r²SCAN+SOC single point with band energies, 14 runs (16 atoms, 96 k-points): from 3.1 min (bands at 4 k-points) to 14 min (bands at 21 k-points) on 16 vCPUs, summing to 1.8 h.", "Gaussian-process model of a hybrid's correction to the bands, 4 runs: 9 to 11 s each on 4 vCPUs (Intel Xeon), summing to 39 s.", "HSE06+SOC single point with band energies, 6 runs (16 atoms, 9 k-points, light settings): from 4.0 min (bands at 6 k-points) to 38 min (bands at 9 k-points) on 32 vCPUs, summing to 88 min.", "BoltzTraP2, band interpolation and Boltzmann transport (16 atoms, 34 bands, 614 irreducible k-points): 11 s on 4 vCPUs (Intel Xeon).", "BoltzTraP2, band interpolation and search for valleys (16 atoms, 34 bands, 614 irreducible k-points): 7 s on 4 vCPUs (Intel Xeon).", "Together these used 75 vCPU-hours."]}}